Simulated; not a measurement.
{"formula": "ErCl3", "space_group": "C2/m", "property": "Seebeck coefficient against doping and temperature", "of": {"carriers": "holes"}, "method": {"name": "Boltzmann equation at a constant relaxation time, on HSE06's bands without spin–orbit coupling, as our own script fitted them to its levels and r²SCAN's", "program": "Our DFT code and BoltzTraP2 26.3.1", "known_error": "In our only tests with gaps over 1 eV in r²SCAN, on three oxides and TiCoSb, whose gaps reach 2.2 eV, it fell short of all 14 measured coefficients, typically by a third. Those tests were with spin–orbit coupling."}, "notes": ["BoltzTraP2 interpolated the bands from 211 k-points that symmetry leaves distinct, and misses further points near the edges by about 2 meV.", "Each mass is that of one parabolic band with as many holes and the same conductivity or Seebeck coefficient.", "The values without an axis are for grains of all orientations side by side. In so low a symmetry the axes are the conductivity's principal ones, which are found anew at each doping and temperature.", "While one sign of carrier conducts, the coefficient depends on how the relaxation time changes with energy, and not on its length. The second set of values has scattering in proportion to the density of states, which in doped crystals missed measurements by more, nearly always falling short, and sometimes had the wrong sign.", "Doping only moves the Fermi level in the static crystal's bands, which is crude at 10²¹ per cm³. Phonon drag and polarons are left out, and whether the crystal can be so doped or so heated isn't calculated.", "The remaining notes are on the crystal's structure and ground state.", "A real form can lie above another if it is made at high pressure or temperature. DFT can also misrank two forms, as r²SCAN puts rutile above anatase, and hcp Co above bcc.", "Er is calculated as trivalent, with its 4f electrons held in the core, so their moment and levels are left out. Its PAW file is pslibrary's, regenerated with an added f projector that was set by agreement with VASP.", "The gap in r²SCAN+rVV10 is usually too narrow, but the 4f levels that are left out, above all Pr's and Tb's, can really lie inside a wide gap, and make the real one narrower still."], "caution": "Some of these results are doubtful; see the notes after them.", "structure": {"cell": {"a": 6.743, "b": 11.64, "c": 6.32, "beta": 110.66}, "sites": [["Er", "4g", 0, 0.1663, 0], ["Cl", "4i", 0.2205, 0, 0.2508], ["Cl", "8j", 0.2414, 0.1779, 0.7561]], "relaxed_in": "r²SCAN+rVV10", "starting_structure": "a measured one from the Crystallography Open Database"}, "values": {"net_doping_per_cm3": [1e+18, 1e+19, 1e+20, 1e+21], "seebeck_coefficient_microvolt_per_K": {"300 K": [612, 414, 223, 77], "600 K": [708, 510, 314, 137], "900 K": [774, 575, 378, 193]}, "seebeck_coefficient_with_scattering_by_density_of_states_microvolt_per_K": {"300 K": [555, 357, 167, 22], "600 K": [642, 444, 248, 68], "900 K": [702, 503, 306, 117]}, "seebeck_coefficient_by_axis_microvolt_per_K": {"best conducting": {"300 K": [603, 405, 214, 73], "600 K": [698, 500, 304, 128], "900 K": [759, 560, 363, 177]}, "second": {"300 K": [657, 459, 266, 97], "600 K": [743, 544, 347, 155], "900 K": [798, 600, 402, 211]}, "third": {"300 K": [615, 417, 222, 61], "600 K": [712, 514, 319, 154], "900 K": [805, 607, 411, 235]}}, "conductivity_over_relaxation_time_1e18_per_ohm_m_s": {"300 K": [0.015, 0.15, 1.5, 11], "600 K": [0.011, 0.11, 1.0, 8.2], "900 K": [0.0072, 0.072, 0.71, 6.0]}, "conductivity_over_relaxation_time_by_axis_1e18_per_ohm_m_s": {"best conducting": {"300 K": [0.034, 0.34, 3.2, 21], "600 K": [0.022, 0.22, 2.1, 16], "900 K": [0.014, 0.14, 1.4, 11]}, "second": {"300 K": [0.0064, 0.064, 0.66, 7.2], "600 K": [0.0062, 0.062, 0.62, 5.6], "900 K": [0.0048, 0.048, 0.48, 4.3]}, "third": {"300 K": [0.0056, 0.056, 0.55, 3.6], "600 K": [0.0039, 0.039, 0.38, 2.9], "900 K": [0.0029, 0.028, 0.28, 2.5]}}, "fermi_level_below_the_valence_band_top_eV": {"300 K": [-0.12, -0.06, 0.0, 0.11], "600 K": [-0.31, -0.19, -0.07, 0.08], "900 K": [-0.53, -0.35, -0.17, 0.02]}, "conductivity_mass_in_electron_masses": {"300 K": [1.8, 1.9, 1.9, 2.6], "600 K": [2.6, 2.6, 2.7, 3.4], "900 K": [3.9, 3.9, 4.0, 4.7]}, "seebeck_mass_in_electron_masses": {"300 K": [2.5, 2.5, 2.5, 2.7], "600 K": [2.6, 2.6, 2.7, 2.7], "900 K": [2.9, 2.9, 2.9, 3.0]}, "highest_power_factor_over_relaxation_time_1e10_W_per_m_K2_s": {"300 K": 8.3, "600 K": 16, "900 K": 22}, "doping_at_that_power_factor_per_cm3": {"300 K": 3e+20, "600 K": 6e+20, "900 K": 1e+21}, "seebeck_coefficient_at_that_power_factor_microvolt_per_K": {"300 K": 152, "600 K": 172, "900 K": 193}, "gap_of_these_bands_eV": 6.06}, "ground_state": {"method": "r²SCAN+rVV10", "program": "our DFT code", "energy_above_hull_meV_per_atom": 12, "magnetic_order_without_4f_moments": "none"}, "notes_on_the_results": {"notes": ["The bands are r²SCAN's, corrected by a fit to HSE06's own levels at 58 k-points. Near the edges the fit misses a point that is left out of it by about 3 meV, on average.", "The bands have a gap of 6.06 eV, against a gap of 5.21 eV in r²SCAN. The 4f electrons of Er are held in the core. That leaves out their moments, which would scatter the carriers, and their levels, which may lie in the gap and trap them.", "Within 0.3 eV of their top, the valence bands have maxima at Γ (one valley), at the zone-boundary point k = (0, 1, 0.5) (one valley, 0.24 eV lower), at the zone-boundary point k = (0.5, 0.5, −0.5) (one valley, 0.28 eV lower) and at Γ (one valley, shared by 2 bands, 0.29 eV lower). Here k is in the reciprocal axes of the conventional cell. Valleys with a barrier of under 15 meV between them count as one.", "These bands leave out spin–orbit coupling, which our DFT code can't give with the PAW files that we made to hold 4f in the core. It would change the coefficient wherever it splits or moves a band's edge. In VASP's r²SCAN, the bands have a gap of 5.20 eV with it, and a gap of 5.23 eV without.", "The highest power factor is sought among the dopings of 10¹⁷ to 10²¹ per cm³ that give the coefficient the carriers' own sign, and leave the Fermi level within 0.5 eV of the gap. At 900 K it is still rising at one of those limits.", "The remaining notes are on the crystal's structure and ground state.", "The crystal lies 12 meV per atom above another structure of this formula, one built by analogy with a form of DyCl₃, in space group Cmcm."]}, "run_times": {"this_property": ["Our DFT code, r²SCAN single point, 2 runs (8 atoms): 9 s (36 k-points) and 19 s (180 k-points) on 4 vCPUs (Intel Xeon).", "Our DFT code, r²SCAN single point with band energies, 5 runs (8 atoms, 36 k-points): from 12 s (bands at 11 k-points) to 25 s (bands at 97 k-points) on 4 vCPUs (Intel Xeon), summing to 86 s.", "Our DFT code, r²SCAN single point with band energies (8 atoms, 36 k-points, bands at 174 k-points): 10 s on 16 vCPUs (Intel Xeon).", "Gaussian-process model of a hybrid's correction to the bands, 3 runs: 2 to 3 s each on 4 vCPUs (AMD EPYC), summing to 8 s.", "Our DFT code, HSE06 single point with band energies, 2 runs (8 atoms, 3×3×3 k-mesh, light settings): 1.8 min (bands at 20 k-points) and 2.1 min (bands at 28 k-points) on 16 vCPUs (Intel Xeon).", "BoltzTraP2, band interpolation and Boltzmann transport (8 atoms, 13 bands, 211 irreducible k-points): 8 s on 4 vCPUs (AMD EPYC).", "BoltzTraP2, band interpolation and search for valleys (8 atoms, 13 bands, 211 irreducible k-points): 3 s on 4 vCPUs (AMD EPYC).", "Together these used 73 vCPU-minutes."]}}